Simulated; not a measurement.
{"formula": "Ir3Si7", "space_group": "Im-3m", "property": "relaxed structure and formation energy", "method": {"name": "r²SCAN", "program": "our DFT code", "known_error": "On alloys and other crystals with few anions or none in our tests, it missed measured formation enthalpies by 0.05 eV per atom and volumes by 1.5% on average. Its competing phases and elements may have used one too. Put on one zero, their energies agreed within 0.13 meV per atom in nine of ten, but about one magnetic run in fifty ended in another state."}, "notes": ["A learned potential took the relaxation's first steps, and DFT finished it. No distortion of lower symmetry was looked for, except any that an order of spins or orbitals brings, so the crystal may be unstable against one.", "The values with spin–orbit coupling rest on a further run, with no atom moved. All the others leave it out. In our tests on six compounds, our DFT code and VASP differed by 0.01 eV per atom on average in the coupling's effect on the formation energy.", "The hull is built from a list of measured and predicted phases of these elements, in the same method. Most of those were relaxed by a learned potential and then loosely by DFT, which in a few left the potential's cell as it was.", "In our tests the cohesive energies of 22 transition metals missed by 0.4 eV per atom on average, and a compound carries its elements' errors in proportion.", "A label such as Si1 counts that element's sites, in the structure's order.", "The formation energy is relative to fcc Ir and diamond Si.", "Our list of phases has no other structure of this formula, so none was compared.", "In an intermetallic compound, boride, carbide or silicide of a transition metal, the gap in r²SCAN can be too wide as well as too narrow."], "caution": "Some of these results are doubtful; see the notes after them.", "structure": {"cell": {"a": 8.39}, "sites": [["Ir", "12e", 0.3385, 0, 0], ["Si", "12d", 0.25, 0, 0.5], ["Si", "16f", 0.1684, 0.1684, 0.1684]], "relaxed_in": "r²SCAN", "before_relaxation": {"source": "a guess, made by putting other elements into another crystal's structure, and relaxing or resizing it with learned potentials", "space_group": "Im-3m", "cell": {"a": 8.401}, "sites": [["Ir", "12e", 0.34, 0, 0], ["Si", "12d", 0.25, 0, 0.5], ["Si", "16f", 0.168, 0.168, 0.168]]}}, "values": {"formation_energy_eV_per_atom": -0.473, "energy_above_hull_meV_per_atom": 60, "cohesive_energy_eV_per_atom": 5.88, "band_gap_eV": 0.52, "gap_is_direct": false, "least_direct_gap_eV": 0.73, "density_g_per_cm3": 8.7, "volume_Å3_per_atom": 14.76, "magnetic_order": "none", "formation_energy_with_spin_orbit_eV_per_atom": -0.46, "band_gap_with_spin_orbit_eV": 0.48, "least_direct_gap_with_spin_orbit_eV": 0.66, "dimensions_of_bonding": 3, "is_polar": false, "nearest_neighbours_Å": {"Si–Si": 2.37, "Ir–Si": 2.46}, "neighbours": {"Ir": "8 Si (4 at 2.46 and 4 at 2.50 Å) and 1 Ir at 2.71 Å", "Si1": "4 Ir at 2.50 Å and 4 Si at 2.97 Å", "Si2": "4 Si (1 at 2.37 and 3 at 2.83 Å) and 3 Ir at 2.46 Å"}, "lowest_mixture_of_other_formulas": [{"formula": "Ir3Si5", "space_group": "P2_1/c", "share_of_atoms": 0.8, "formation_energy_eV_per_atom": -0.666, "structure_is_from": "the Materials Project"}, {"formula": "Si", "share_of_atoms": 0.2}], "energy_above_that_mixture_meV_per_atom": 60}, "notes_on_the_results": {"notes": ["With a gap as narrow as this crystal's, r²SCAN can put the wrong valley lowest, as it does in Ge.", "The relaxed crystal is itself among the listed phases, one built by analogy with a form of Ir₃Ge₇.", "No moments survive from a start with parallel spins.", "The band gap is indirect, from a point near k = (0.5, 0.5, 0.22) to P. At their nearest, the two edges' k-points lie 0.21 Å⁻¹ apart. The least direct gap lies at a point near k = (0.5, 0.5, 0.4). Here k is in the reciprocal axes of the conventional cell."]}, "run_times": {"relaxation_and_ground_state": ["The learned potential PET-MAD, first guess at the structure, which DFT may not use (20 atoms): 8 s on 4 vCPUs (AMD EPYC).", "Our DFT code, r²SCAN single point, 4 runs (20 atoms): from 10 s (4×4×4 k-mesh) to 22 s (6×6×6 k-mesh) on 4 vCPUs (AMD EPYC), summing to 60 s.", "Our DFT code, r²SCAN relaxation (20 atoms, 4×4×4 k-mesh, 5 steps): 21 s on 4 vCPUs (AMD EPYC).", "Our DFT code, r²SCAN single point with band energies (20 atoms, 5×5×5 k-mesh, bands at 30 k-points): 7 s on 16 vCPUs (AMD EPYC).", "Our DFT code, r²SCAN single point with band energies, 4 runs (20 atoms, 5×5×5 k-mesh): from 11 s (bands at 8 k-points) to 15 s (bands at 19 k-points) on 4 vCPUs (AMD EPYC), summing to 51 s.", "Our DFT code, r²SCAN+SOC single point with band energies (20 atoms, 4×4×4 k-mesh, bands at 8 k-points): 11 s on 16 vCPUs (AMD EPYC).", "Together these used 14 vCPU-minutes."]}}